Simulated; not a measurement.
{"formula": "AgGaSe2", "space_group": "Pmn2_1", "property": "surface energy and work function", "of": {"face": "(1 0 0)", "termination": "AgGaSe2, with AgGaSe2 at 2.03 Å beneath it as cut"}, "method": {"name": "r²SCAN+rVV10 on a slab", "program": "dft", "known_error": "In our r²SCAN tests, work functions were 0.2 eV too low on average and up to 0.7 (37 faces of 16 crystals), and five elements' mean surface energies within 21% of measurement; compounds' are untested."}, "notes": ["The surface stress is rough: in our test on one face of a metal, it went from 0.8 to 1.9 N/m with the mesh and the thickness.", "The cut breaks 4.1 Ag–Se (2.60 Å) and 4.1 Ga–Se (2.52 Å) bonds per nm², for the two new faces together.", "The slab is bare and stoichiometric. A learned potential (PET-OMat) chose its cut and starting positions, from which r²SCAN+rVV10 relaxed it, with its middle held. A reconstruction may have been missed, and no other thickness was tried.", "The remaining notes are on the crystal's structure and ground state.", "r²SCAN+rVV10 puts Cu's and Ag's filled d levels too high, so such a compound's gap is typically 0.6 to 1.1 eV too narrow, and can close."], "caution": "Some of these results are doubtful; see the notes after them.", "values": {"surface_energy_J_per_m2": 0.29, "work_function_eV": null, "tensile_surface_stress_averaged_over_directions_N_per_m": 1.0, "outer_atoms_move_out_from_slab_middle_A": {"Ag": -0.61, "Ga": -0.6, "Se": {"least": -0.1, "greatest": 0.64}}}, "structure": {"cell": {"a": 4.056, "b": 8.348, "c": 5.857}, "sites": [["Ag", "2a", 0, 0.1417, 0], ["Ga", "2a", 0, 0.6294, 0.0336], ["Se", "2a", 0, 0.3902, 0.28], ["Se", "2a", 0, 0.8703, 0.2235]], "relaxed_in": "r²SCAN+rVV10", "starting_structure": "a calculated one from the Alexandria database", "slab": {"atoms": 24, "thickness_A": 12.2, "surface_cell": {"a": 5.86, "b": 8.35, "gamma": 90.0}}}, "ground_state": {"method": "r²SCAN+rVV10", "program": "dft", "energy_above_hull_meV_per_atom": 90, "magnetic_order": "none"}, "notes_on_the_results": {"notes": ["The crystal has next to no gap, but the slab has one of 1.11 eV, and its Fermi level is taken at the middle of that. So its levels are unreliable, and aren't given as values.", "The atoms of so soft a crystal can stay where the learned potential left them, with forces under the limit, so the outer atoms' moves are unsure.", "The remaining notes are on the crystal's structure and ground state.", "The crystal lies 90 meV per atom above another structure of this formula, a measured one (COD 1509351) in space group I-42d."]}, "run_times": {"this_property": ["The learned potential PET-OMat, first guess at the structure, which DFT may not use (8 atoms): 10 s on 4 vCPUs (AMD EPYC).", "The learned potential PET-OMat, screening and relaxations of candidate slabs, 3 runs (at most 112 atoms): from 22 s (1 face) to 3.0 min (13 faces) on 16 vCPUs, summing to 4.4 min.", "r²SCAN+rVV10 relaxation in a fixed cell, 4 runs (cell with vacuum): from 23 s (16 atoms, 63 k-points, 5 steps) to 74 s (24 atoms, 35 k-points, 6 steps) on 16 vCPUs, summing to 3.5 min.", "r²SCAN+rVV10 single point, 7 runs: from 15 s (8 atoms, 1,120 k-points) to 60 s (24 atoms, 70 k-points, cell with vacuum) on 16 vCPUs, summing to 3.9 min.", "r²SCAN+rVV10 single point with band energies, 3 runs (24 atoms, cell with vacuum): from 70 s (70 k-points, bands at 22 k-points) to 80 s (60 k-points, bands at 18 k-points) on 16 vCPUs, summing to 3.7 min.", "Together these used 4.1 vCPU-hours.", "These runs were for 4 cuts of its faces together."]}}